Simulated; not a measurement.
{"material": "amorphous Nb₂O₅", "defect": "Ag in place of Nb", "method": "These results are calculated by density functional theory, in the hybrid HSE06 unless a key names another functional. The film is modelled by 6 periodic cells, with no surface, which were chosen from 8 for a low energy and a wide gap. First the learned potential PET-MAD-S 1.6 quenched them from the melt at about 60 K/ps, with springs to keep hot anions from pairing. r²SCAN then aged each by keeping whichever of over 100 local disturbances lowered it, and r²SCAN+rVV10 relaxed it to zero stress. Plain r²SCAN then relaxed its atoms once more. Each site is a random Nb atom of a cell. The film only relaxes about the defect, and isn't melted or annealed with it, so an impurity that was there during growth may be bonded otherwise. Our plane-wave PAW DFT code relaxed each charge at fixed volume and spin, first in r²SCAN (500 eV) from distorted starts and from the neighbouring charges' structures, and then in HSE06 (450 eV) from the best of those, at Γ. Spin–orbit coupling and zero-point motion are left out. Charged cells have Kumagai and Oba's correction, and vertical levels that of Gake et al., both in our own code, with the film's dielectric constants from perturbation theory in r²SCAN, at Γ in one to three of its cells.", "known_error": "In our tests, mostly on vacancies, H and main-group guests in oxides and nitrides, a site's thermodynamic level in HSE06 moved by 0.05 eV in VASP at the same structures (root mean square), by 0.2 in a cell four times as large, and by 0.2 with 60% more starts, which moved a mean of six sites by 0.1. Most hardly moved, and a few by 1 eV or more. Those starts moved HSE06's vertical levels by 0.4 eV, and formation energies in both HSE06 and r²SCAN by 0.2, apart from two sites in Si₃N₄. Where we compared them, HSE06's gaps of such cells lay from about 1.5 eV under measured ones (SiO₂ and AlN) to about 1 over (Nb₂O₅), so whether a level near an edge is in a real film's gap isn't settled.", "check_against_measurements": "In HSE06, eleven vertical levels in amorphous oxides were 0.9 eV from measured absorption, photoemission and detrapping energies (root mean square), which misses our bar of 0.6, though an absorption also has the attraction that these leave out. The error in a change was 1.2 eV, against 2.1 for predicting none. HSE06's thermodynamic levels in two silicate glasses failed against redox potentials in melts: under 80% of pairs were in order, and changes were worse than predicting none. A melt compensates each charge and these cells don't, and the errors follow the defect's charge, by about 1 eV for each unit.", "warnings": ["Some of these results are doubtful; see the notes after them."], "definitions": "A level is the Fermi level at which two relaxed charges are equal in energy, whatever barrier lies between them. A vertical level keeps the atoms of its first charge, and has no attraction between electron and hole. Each method's edges are its own highest filled and lowest empty levels of the same cell with nothing added. They can be tail states, and they and the film's own traps can lie on the miscoordinated atoms that a fast quench leaves. U is the level at which a charge gains an electron less that at which it loses one. It is given only at sites where every carrier is on or beside the defect, and the spin on the Ag changes in both steps with no bond between anions made or broken, so its mean needn't be the difference of the mean levels. A carrier counts as spread if under about half of it lies in a sphere of 15 atoms' volume. So small a cell can't hold a shallow, hydrogen-like state. A state with no unpaired electron is spin-restricted. Each method has its own state of each charge, which is the lowest that it found, except that one with a spread carrier has to be 0.7 eV lower to count, and one with a carrier trapped elsewhere 0.5 eV. Charges that weren't tried can be lower, as the film itself can trap further carriers. A bond is any contact within 0.45 Å of the covalent radii's sum that no third atom bridges at over 80°. Formation energies have the Fermi level at the method's own valence edge, and exchange atoms with fcc Ag and bcc Nb. They leave out what the glass itself gained, where undoing the defect shows a gain. If the Ag held all the change, its formal valence would be the charge plus 5. An atom's spin or share is that in its Voronoi cell.", "charges_tried": ["0", "−1", "−2", "−3", "−4"], "site": "4 of 6", "place_angstrom": [1.7, 0.52, 11.79], "bonds_of_the_Nb_that_was_there_in_r2scan": "O at 1.82, O at 1.94, O at 1.97, O at 2.02, O at 2.10, O at 2.19 Å", "the_host_cells_atoms_by_number_of_bonds_in_r2scan": {"Nb": {"5": 10, "6": 20}, "O": {"2": 56, "3": 18, "4": 1}}, "structure_before_relaxing_made_from_the_r2scan_host": {"lattice_angstrom": [[11.146, -0.055, -0.08], [-0.055, 11.798, -0.099], [-0.082, -0.099, 11.873]], "positions_angstrom": {"Nb1": [10.47, 2.58, 9.52], "Nb2": [3.68, 3.13, -0.03], "Nb3": [6.65, 0.6, 6.44], "Nb4": [0.26, 9.41, 7.47], "Nb5": [9.34, 5.57, 2.59], "Nb6": [10.39, 7.79, 9.98], "Nb7": [5.37, 7.51, 9.48], "Nb8": [9.34, 8.76, 0.7], "Nb9": [3.93, 10.33, 2.14], "Nb10": [6.55, 10.57, 11.23], "Nb11": [3.1, 10.38, 9.17], "Nb12": [10.72, 11.57, 2.55], "Nb13": [5.12, 1.11, 9.78], "Nb14": [1.64, 2.27, 4.47], "Nb15": [2.14, 8.48, 4.59], "Nb16": [8.11, 5.39, 8.42], "Nb17": [1.86, 1.75, 8.07], "Nb18": [5.87, 4.78, 1.79], "Nb19": [5.63, 8.73, 5.91], "Nb20": [1.47, 5.82, 3.43], "Nb21": [4.78, 4.15, 8.22], "Nb22": [3.64, 6.84, 0.79], "Nb23": [6.46, 5.13, 5.18], "Nb24": [0.69, 5.01, 11.75], "Nb25": [6.64, 7.96, 3.22], "Nb26": [9.17, 11.28, 8.78], "Nb27": [8.69, 2.43, 3.81], "Nb28": [9.97, 0.53, 5.99], "Nb29": [5.19, 1.92, 3.35], "O30": [2.79, 11.34, 1.15], "O31": [0.78, 3.27, 8.57], "O32": [10.88, 1.05, 7.68], "O33": [3.73, 1.15, 11.25], "O34": [7.71, 8.61, 1.93], "O35": [5.5, 10.5, 0.78], "O36": [5.22, 9.15, 3.36], "O37": [7.05, 2.05, 2.93], "O38": [9.3, 6.78, 8.54], "O39": [10.98, 8.51, 11.62], "O40": [3.54, 8.6, 1.35], "O41": [7.61, 10.67, 9.28], "O42": [3.34, 0.56, 8.66], "O43": [4.88, 2.85, 1.57], "O44": [8.71, 8.02, 10.79], "O45": [10.67, 11.26, 4.52], "O46": [3.74, 8.68, 8.97], "O47": [4.46, 7.05, 11.06], "O48": [5.46, 6.65, 2.04], "O49": [0.68, 8.82, 5.71], "O50": [0.25, 0.19, 0.81], "O51": [9.5, 3.63, 2.65], "O52": [5.95, 8.1, 7.56], "O53": [1.2, 4.05, 4.24], "O54": [2.27, 4.12, 11.06], "O55": [5.87, 1.33, 8.02], "O56": [7.53, 4.72, 1.22], "O57": [9.52, 0.96, 10.0], "O58": [4.6, 4.92, 0.31], "O59": [10.79, 3.33, 11.17], "O60": [5.64, 4.2, 3.63], "O61": [5.65, 6.83, 4.95], "O62": [2.4, 6.55, 4.9], "O63": [10.42, 2.09, 4.99], "O64": [6.57, 4.01, 8.55], "O65": [7.74, 6.12, 3.52], "O66": [3.76, 8.74, 5.72], "O67": [7.66, 5.62, 6.64], "O68": [9.22, 3.83, 8.86], "O69": [1.75, 1.43, 6.16], "O70": [8.4, 0.6, 7.42], "O71": [2.17, 2.29, 0.83], "O72": [9.35, 0.8, 2.59], "O73": [4.86, 10.95, 9.82], "O74": [3.19, 3.01, 7.8], "O75": [5.92, 10.69, 6.22], "O76": [4.64, 3.03, 10.05], "O77": [1.69, 10.52, 7.75], "O78": [6.51, 0.75, 10.94], "O79": [1.98, 6.66, 0.03], "O80": [2.07, 10.57, 10.63], "O81": [9.48, 6.91, 1.29], "O82": [2.92, 5.59, 2.27], "O83": [1.12, 1.07, 3.18], "O84": [2.67, 10.02, 3.59], "O85": [4.35, 5.82, 8.65], "O86": [4.84, 0.18, 3.02], "O87": [6.87, 6.36, 9.53], "O88": [1.31, 7.75, 3.05], "O89": [8.31, 10.37, 0.1], "O90": [0.3, 5.17, 1.65], "O91": [8.21, 0.77, 5.09], "O92": [1.15, 1.26, 10.05], "O93": [5.22, 4.37, 6.32], "O94": [7.29, 8.69, 4.86], "O95": [10.28, 9.82, 2.03], "O96": [6.2, 8.87, 10.42], "O97": [3.42, 2.43, 4.03], "O98": [10.58, 6.01, 3.82], "O99": [10.81, 5.98, 10.52], "O100": [10.35, 9.77, 9.21], "O101": [9.87, 10.46, 6.92], "O102": [5.71, 1.64, 5.25], "O103": [7.9, 3.68, 4.92], "O104": [0.57, 7.92, 8.5], "Ag105": [1.7, 0.52, 11.79]}}, "gap_in_hse06_ev": 4.3, "gap_in_r2scan_ev": 3.21, "levels": [{"charges": "0/−1", "above_valence_edge_in_hse06_ev": 1.26, "below_conduction_edge_in_hse06_ev": 3.04, "above_valence_edge_in_r2scan_ev": 1.01, "notes_on_hse06": ["Here the spin changes on the atoms beside the Ag, and hardly on the Ag itself."]}, {"charges": "−1/−2", "above_valence_edge_in_hse06_ev": 2.2, "below_conduction_edge_in_hse06_ev": 2.1, "above_valence_edge_in_r2scan_ev": 1.05, "notes_on_hse06": ["Here the spin changes on the atoms beside the Ag, and hardly on the Ag itself."]}, {"charges": "−2/−3", "above_valence_edge_in_hse06_ev": 2.02, "below_conduction_edge_in_hse06_ev": 2.28, "above_valence_edge_in_r2scan_ev": 1.12, "notes_on_hse06": ["Here neither charge is the lowest anywhere in the gap."]}, {"charges": "−3/−4", "above_valence_edge_in_hse06_ev": 2.08, "below_conduction_edge_in_hse06_ev": 2.22, "above_valence_edge_in_r2scan_ev": 1.44}, {"charges": "−1/−3", "above_valence_edge_in_hse06_ev": 2.11, "below_conduction_edge_in_hse06_ev": 2.19, "above_valence_edge_in_r2scan_ev": 1.08}, {"charges": "−1/−4", "above_valence_edge_in_hse06_ev": 2.1, "below_conduction_edge_in_hse06_ev": 2.2, "above_valence_edge_in_r2scan_ev": 1.2}], "vertical_levels": [{"from_charge": "0", "to_charge": "−1", "above_valence_edge_in_hse06_ev": 2.79, "below_conduction_edge_in_hse06_ev": 1.51}, {"from_charge": "−1", "to_charge": "0", "above_valence_edge_in_hse06_ev": 0.7, "below_conduction_edge_in_hse06_ev": 3.6}, {"from_charge": "−1", "to_charge": "−2", "above_valence_edge_in_hse06_ev": 4.07, "below_conduction_edge_in_hse06_ev": 0.23}, {"from_charge": "−2", "to_charge": "−1", "above_valence_edge_in_hse06_ev": 0.92, "below_conduction_edge_in_hse06_ev": 3.38}, {"from_charge": "−3", "to_charge": "−2", "above_valence_edge_in_hse06_ev": 0.67, "below_conduction_edge_in_hse06_ev": 3.63}, {"from_charge": "−3", "to_charge": "−4", "above_valence_edge_in_hse06_ev": 3.5, "below_conduction_edge_in_hse06_ev": 0.8}, {"from_charge": "−4", "to_charge": "−3", "above_valence_edge_in_hse06_ev": 0.83, "below_conduction_edge_in_hse06_ev": 3.47}], "states_in_hse06": [{"charge": "0", "unpaired_electrons": 0, "carriers": "on or beside the defect", "lowest_of_the_charges_tried_at_fermi_levels": "below 1.26 eV", "formation_energy_in_r2scan_ev": 11.67, "bonds_of_the_added_Ag": "O at 1.94, O at 2.06, O at 2.07, O at 2.37 Å", "new_bonds_between_anions": ["O30–O50 at 1.31 Å"], "other_minima": [{"uncorrected_energy_over_this_in_hse06_ev": 0.14, "unpaired_electrons": 0}], "unpaired_electrons_tried_in_either_method": [0, 2, 4], "starts": {"HSE06": 3, "r²SCAN": 31}, "largest_force_ev_per_angstrom": 0.021, "relaxed_positions_of_atoms_that_moved_over_0.15_angstrom": {"Nb2": [3.56, 3.34, -0.02], "Nb5": [9.53, 5.51, 2.48], "Nb6": [10.49, 7.67, 10.06], "Nb9": [4.15, 10.12, 2.37], "Nb12": [10.72, 11.5, 2.76], "Nb24": [0.85, 4.78, 11.76], "Nb25": [6.84, 7.76, 3.26], "Nb28": [9.82, 0.49, 6.05], "O30": [2.22, 11.53, 1.22], "O31": [0.69, 3.3, 8.31], "O32": [10.68, 1.08, 7.62], "O33": [3.63, 1.38, 11.38], "O37": [7.01, 1.9, 2.97], "O38": [9.43, 6.69, 8.61], "O46": [3.91, 8.68, 8.79], "O50": [1.05, -0.72, 1.27], "O54": [2.33, 4.21, 10.66], "O63": [10.29, 2.0, 4.98], "O70": [8.27, 0.48, 7.41], "O71": [2.11, 3.41, 1.03], "O79": [2.09, 6.51, 0.1], "O80": [2.13, 10.13, 10.51], "O82": [2.98, 5.79, 2.41], "O86": [4.61, 0.25, 2.81], "O92": [1.07, 1.39, 9.79], "O95": [10.15, 9.91, 1.98], "O99": [10.95, 5.94, 10.67], "O102": [5.58, 1.51, 5.19], "Ag105": [1.77, 0.49, 11.5]}}, {"charge": "−1", "unpaired_electrons": 1, "carriers": "on or beside the defect", "lowest_of_the_charges_tried_at_fermi_levels": "above 1.26 eV and below 2.10 eV", "formation_energy_in_r2scan_ev": 12.68, "correction_included_in_hse06_ev": 0.08, "bonds_of_the_added_Ag": "O at 2.28, O at 2.29, O at 2.39, O at 2.50 Å", "new_bonds_between_anions": ["O30–O50 at 1.28 Å"], "atoms_with_most_spin": [{"atom": "O30", "spin": 0.52, "from_the_added_atom_angstrom": 2.9, "bonds": "O at 1.28, Nb at 2.23 Å"}, {"atom": "O50", "spin": 0.45, "from_the_added_atom_angstrom": 2.3, "bonds": "O at 1.28, Nb at 2.25, Ag at 2.28 Å"}], "other_minima": [{"uncorrected_energy_over_this_in_hse06_ev": 0.2, "unpaired_electrons": 1}, {"uncorrected_energy_over_this_in_hse06_ev": 1.35, "unpaired_electrons": 1}, {"uncorrected_energy_over_this_in_hse06_ev": 1.46, "unpaired_electrons": 1, "carriers": "some trapped elsewhere in the film"}, {"uncorrected_energy_over_this_in_hse06_ev": 1.47, "unpaired_electrons": 1}], "unpaired_electrons_tried_in_either_method": [1, 3], "starts": {"HSE06": 6, "r²SCAN": 28}, "largest_force_ev_per_angstrom": 0.021, "relaxed_positions_of_atoms_that_moved_over_0.15_angstrom": {"Nb1": [10.62, 2.67, 9.03], "Nb2": [3.55, 3.23, -0.02], "Nb3": [6.5, 0.48, 6.45], "Nb4": [0.48, 9.5, 7.67], "Nb5": [9.37, 5.42, 2.39], "Nb6": [10.6, 7.63, 10.06], "Nb7": [5.48, 7.61, 9.5], "Nb9": [3.97, 10.1, 2.41], "Nb10": [6.49, 10.62, 11.38], "Nb11": [3.24, 10.44, 9.17], "Nb12": [10.8, 11.4, 2.75], "Nb13": [5.15, 1.19, 9.93], "Nb15": [1.99, 8.29, 4.79], "Nb16": [8.3, 5.58, 8.31], "Nb17": [2.16, 1.94, 7.91], "Nb20": [1.32, 5.83, 3.3], "Nb21": [5.07, 4.21, 8.33], "Nb23": [6.63, 5.08, 5.17], "Nb24": [0.86, 4.63, 11.7], "Nb25": [6.75, 7.81, 3.24], "Nb27": [8.73, 2.34, 3.63], "Nb28": [9.8, 0.56, 5.99], "O30": [2.46, 11.21, 1.21], "O31": [0.91, 3.44, 8.15], "O32": [9.99, 1.78, 7.35], "O33": [3.71, 1.38, 11.28], "O37": [7.0, 1.82, 2.96], "O38": [9.57, 6.9, 8.48], "O41": [7.64, 10.79, 9.54], "O42": [3.5, 0.64, 8.67], "O45": [10.57, 11.11, 4.56], "O46": [4.0, 8.74, 8.93], "O49": [0.56, 8.68, 5.97], "O50": [1.24, -0.6, 1.31], "O51": [9.48, 3.47, 2.38], "O54": [2.39, 4.08, 10.61], "O55": [6.04, 1.23, 8.1], "O57": [9.69, 0.97, 9.81], "O59": [10.96, 3.22, 10.87], "O62": [2.16, 6.46, 4.99], "O63": [10.34, 1.96, 4.73], "O64": [6.87, 4.12, 8.52], "O66": [3.71, 8.52, 5.7], "O67": [7.9, 5.68, 6.5], "O68": [9.44, 4.11, 8.79], "O70": [8.26, -0.24, 7.19], "O71": [2.07, 3.35, 1.01], "O72": [9.5, 0.7, 2.47], "O73": [4.89, 11.02, 10.02], "O74": [3.54, 3.13, 7.71], "O75": [5.65, 10.64, 6.17], "O76": [4.93, 3.11, 10.02], "O77": [2.06, 10.37, 7.57], "O78": [6.48, 0.81, 11.14], "O79": [2.13, 6.42, -0.03], "O80": [2.05, 10.33, 10.4], "O82": [2.87, 5.82, 2.37], "O84": [2.62, 9.87, 3.68], "O85": [4.57, 5.88, 8.69], "O86": [4.58, 0.2, 2.92], "O87": [7.06, 6.53, 9.38], "O88": [1.12, 7.76, 3.21], "O91": [8.08, 0.9, 5.17], "O92": [1.0, 1.28, 9.23], "O93": [5.52, 4.34, 6.37], "O98": [10.41, 5.87, 3.75], "O99": [10.96, 5.89, 10.64], "O100": [10.24, 9.68, 9.12], "O101": [10.56, 11.02, 7.13], "O102": [5.58, 1.5, 5.24], "O103": [8.03, 3.71, 4.67], "O104": [0.87, 8.08, 8.82], "Ag105": [0.51, 0.18, 11.18]}}, {"charge": "−2", "unpaired_electrons": 0, "carriers": "on or beside the defect", "formation_energy_in_r2scan_ev": 13.73, "correction_included_in_hse06_ev": 0.17, "bonds_of_the_added_Ag": "O at 2.21, O at 2.23, O at 2.39 Å", "new_bonds_between_anions": ["O30–O50 at 1.36 Å"], "other_minima": [{"uncorrected_energy_over_this_in_hse06_ev": 0.34, "unpaired_electrons": 0}, {"uncorrected_energy_over_this_in_hse06_ev": 0.6, "unpaired_electrons": 2}, {"uncorrected_energy_over_this_in_hse06_ev": 1.99, "unpaired_electrons": 2, "carriers": "some trapped elsewhere in the film"}], "unpaired_electrons_tried_in_either_method": [0, 2], "starts": {"HSE06": 8, "r²SCAN": 34}, "largest_force_ev_per_angstrom": 0.037, "relaxed_positions_of_atoms_that_moved_over_0.15_angstrom": {"Nb1": [10.62, 2.66, 9.09], "Nb2": [3.54, 3.24, -0.02], "Nb3": [6.52, 0.51, 6.47], "Nb4": [0.48, 9.47, 7.7], "Nb5": [9.29, 5.47, 2.48], "Nb6": [10.59, 7.66, 10.13], "Nb7": [5.52, 7.58, 9.51], "Nb9": [3.87, 10.23, 2.26], "Nb11": [3.3, 10.4, 9.18], "Nb12": [10.83, 11.43, 2.69], "Nb13": [5.14, 1.21, 9.92], "Nb15": [2.04, 8.34, 4.77], "Nb16": [8.33, 5.59, 8.3], "Nb17": [2.16, 1.94, 7.94], "Nb20": [1.34, 5.86, 3.33], "Nb21": [5.1, 4.2, 8.29], "Nb23": [6.65, 5.13, 5.14], "Nb24": [0.86, 4.69, 11.73], "Nb27": [8.78, 2.38, 3.63], "Nb28": [9.82, 0.55, 5.97], "O30": [2.43, 11.15, 1.49], "O31": [0.92, 3.42, 8.19], "O32": [10.08, 1.71, 7.36], "O33": [3.73, 1.36, 11.29], "O36": [5.09, 9.08, 3.27], "O37": [7.04, 1.87, 2.97], "O38": [9.57, 6.92, 8.49], "O40": [3.43, 8.62, 1.26], "O41": [7.71, 10.77, 9.54], "O42": [3.5, 0.64, 8.71], "O46": [4.03, 8.71, 8.89], "O47": [4.64, 7.05, 11.07], "O49": [0.64, 8.68, 5.99], "O50": [1.14, -0.67, 1.36], "O51": [9.5, 3.53, 2.38], "O52": [6.14, 8.12, 7.51], "O54": [2.38, 4.05, 10.61], "O55": [6.04, 1.28, 8.1], "O57": [9.63, 1.04, 9.82], "O59": [10.96, 3.25, 10.89], "O62": [2.27, 6.48, 4.93], "O63": [10.36, 2.0, 4.75], "O64": [6.89, 4.12, 8.5], "O66": [3.75, 8.54, 5.79], "O67": [7.91, 5.71, 6.5], "O68": [9.46, 4.1, 8.75], "O70": [8.26, -0.18, 7.21], "O71": [2.07, 3.35, 1.02], "O72": [9.55, 0.78, 2.45], "O73": [4.98, 11.01, 9.92], "O74": [3.55, 3.11, 7.7], "O75": [5.65, 10.67, 6.22], "O76": [4.94, 3.12, 9.99], "O77": [2.02, 10.41, 7.66], "O78": [6.49, 0.81, 11.13], "O79": [2.13, 6.41, -0.1], "O80": [2.24, 10.27, 10.51], "O82": [2.86, 5.84, 2.32], "O84": [2.65, 9.84, 3.73], "O85": [4.6, 5.87, 8.65], "O87": [7.09, 6.5, 9.41], "O88": [1.09, 7.77, 3.23], "O91": [8.11, 0.92, 5.16], "O92": [1.0, 1.26, 9.29], "O93": [5.54, 4.37, 6.34], "O94": [7.18, 8.84, 4.77], "O98": [10.44, 5.88, 3.78], "O99": [10.91, 5.91, 10.66], "O101": [10.48, 10.91, 7.09], "O103": [8.07, 3.77, 4.64], "O104": [0.87, 8.07, 8.86], "Ag105": [0.94, 0.32, 11.29]}}, {"charge": "−3", "unpaired_electrons": 1, "carriers": "on or beside the defect", "formation_energy_in_r2scan_ev": 14.85, "correction_included_in_hse06_ev": 0.35, "bonds_of_the_added_Ag": "O at 2.05, O at 2.11, O at 2.14, O at 2.20, O at 2.46 Å", "atoms_with_most_spin": [{"atom": "Ag105", "spin": 0.55}, {"atom": "O50", "spin": 0.11, "from_the_added_atom_angstrom": 2.1, "bonds": "Nb at 1.78, Ag at 2.05 Å"}, {"atom": "O30", "spin": 0.11, "from_the_added_atom_angstrom": 2.1, "bonds": "Nb at 1.75, Ag at 2.11 Å"}], "other_minima": [{"uncorrected_energy_over_this_in_hse06_ev": 0.05, "unpaired_electrons": 1}, {"uncorrected_energy_over_this_in_hse06_ev": 2.08, "unpaired_electrons": 1, "carriers": "some trapped elsewhere in the film"}], "unpaired_electrons_tried_in_either_method": [1], "starts": {"HSE06": 5, "r²SCAN": 22}, "largest_force_ev_per_angstrom": 0.037, "relaxed_positions_of_atoms_that_moved_over_0.15_angstrom": {"Nb2": [3.53, 3.29, -0.04], "Nb6": [10.48, 7.7, 10.11], "Nb12": [10.71, 11.67, 2.3], "Nb24": [0.86, 4.82, 11.83], "O30": [2.66, 11.28, 1.25], "O31": [0.64, 3.3, 8.24], "O32": [10.86, 0.91, 7.54], "O33": [3.61, 1.34, 11.32], "O46": [3.89, 8.64, 8.8], "O50": [0.0, 0.24, 0.77], "O54": [2.31, 4.17, 10.67], "O57": [9.49, 1.04, 9.88], "O70": [8.32, 0.47, 7.38], "O71": [2.1, 3.38, 1.05], "O79": [2.11, 6.5, 0.07], "O80": [2.12, 10.09, 10.49], "O82": [3.0, 5.77, 2.4], "O92": [1.05, 1.46, 9.81], "O99": [10.94, 5.97, 10.71]}}, {"charge": "−4", "unpaired_electrons": 0, "carriers": "on or beside the defect", "lowest_of_the_charges_tried_at_fermi_levels": "above 2.10 eV", "formation_energy_in_r2scan_ev": 16.29, "correction_included_in_hse06_ev": 0.48, "bonds_of_the_added_Ag": "O at 2.21, O at 2.30, O at 2.30, O at 2.42 Å", "other_minima": [{"uncorrected_energy_over_this_in_hse06_ev": 0.08, "unpaired_electrons": 0}], "unpaired_electrons_tried_in_either_method": [0, 2], "starts": {"HSE06": 2, "r²SCAN": 19}, "largest_force_ev_per_angstrom": 0.038, "relaxed_positions_of_atoms_that_moved_over_0.15_angstrom": {"Nb1": [10.63, 2.55, 9.08], "Nb2": [3.54, 3.28, -0.1], "Nb3": [6.48, 0.5, 6.46], "Nb4": [0.37, 9.42, 7.74], "Nb5": [9.24, 5.47, 2.5], "Nb6": [10.58, 7.69, 10.24], "Nb7": [5.59, 7.55, 9.52], "Nb8": [9.23, 8.75, 0.81], "Nb9": [3.54, 10.3, 2.2], "Nb10": [6.42, 10.66, 11.36], "Nb11": [3.34, 10.35, 9.07], "Nb12": [10.99, 11.53, 2.05], "Nb14": [1.19, 2.3, 4.5], "Nb15": [2.16, 8.23, 4.88], "Nb16": [8.35, 5.55, 8.35], "Nb17": [2.11, 1.97, 7.86], "Nb19": [5.68, 8.62, 6.08], "Nb20": [1.32, 5.85, 3.3], "Nb21": [5.09, 4.22, 8.25], "Nb23": [6.75, 4.99, 5.14], "Nb24": [0.84, 4.68, 11.71], "Nb25": [6.47, 7.94, 3.29], "Nb27": [8.57, 2.14, 3.54], "Nb28": [9.83, 0.29, 5.88], "Nb29": [4.82, 1.95, 3.39], "O30": [1.93, 10.99, 1.74], "O31": [0.74, 3.28, 7.81], "O32": [10.51, 1.01, 7.52], "O33": [3.72, 1.36, 11.28], "O34": [7.77, 8.47, 2.14], "O35": [5.15, 10.61, 0.69], "O36": [5.15, 9.13, 3.04], "O37": [6.91, 1.96, 2.9], "O38": [9.49, 6.95, 8.58], "O39": [11.02, 8.44, 11.85], "O40": [3.31, 8.61, 1.25], "O41": [7.81, 10.79, 9.64], "O44": [8.84, 8.16, 10.87], "O46": [4.13, 8.72, 8.72], "O49": [0.78, 8.55, 6.08], "O50": [-0.3, 0.21, 0.57], "O51": [9.38, 3.56, 2.58], "O52": [6.37, 8.05, 7.62], "O54": [2.35, 4.11, 10.56], "O56": [7.4, 4.64, 1.22], "O57": [9.46, 1.19, 9.75], "O59": [10.92, 3.31, 10.82], "O61": [5.79, 6.89, 4.97], "O62": [2.34, 6.38, 4.94], "O64": [6.87, 4.14, 8.58], "O66": [3.81, 8.48, 5.89], "O67": [7.89, 5.73, 6.58], "O68": [9.49, 4.04, 8.61], "O70": [8.17, -0.06, 7.26], "O71": [2.06, 3.36, 0.94], "O73": [5.02, 11.02, 9.77], "O74": [3.47, 3.16, 7.72], "O75": [5.61, 10.66, 6.37], "O76": [4.87, 3.13, 9.97], "O78": [6.43, 0.83, 11.07], "O79": [2.09, 6.42, -0.1], "O80": [2.45, 10.13, 10.52], "O81": [9.35, 6.82, 1.23], "O82": [2.85, 5.82, 2.29], "O83": [0.96, 1.32, 3.03], "O84": [2.79, 9.76, 3.84], "O85": [4.62, 5.89, 8.63], "O86": [4.42, 0.25, 2.86], "O87": [7.09, 6.44, 9.57], "O88": [1.17, 7.75, 3.29], "O89": [8.05, 10.3, 0.41], "O92": [1.15, 1.55, 9.49], "O93": [5.5, 4.36, 6.35], "O94": [7.08, 8.97, 4.85], "O97": [3.22, 2.45, 4.04], "O98": [10.43, 5.96, 3.75], "O99": [10.84, 5.91, 10.7], "O100": [10.49, 9.96, 9.34], "O101": [10.01, 10.32, 6.98], "O102": [5.53, 1.45, 5.17], "O104": [0.78, 8.02, 8.9], "Ag105": [1.55, 0.29, 11.36]}}], "notes_on_the_results": {"warnings": ["A later check found that this learned potential's quench tends to leave Nb₂O₅ too open. We haven't tested how that affects the defects."]}}